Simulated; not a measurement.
{"formula": "NaTi2(PO4)3", "space_group": "R-3c", "property": "electric field gradients and quadrupole couplings", "method": {"name": "r²SCAN", "program": "dft", "known_error": "In our tests on 74 crystals, 83 quadrupole couplings of various elements lay typically 10% from the measured ones, and within 25% four times in five, though small ones can be far off."}, "notes": ["The gradients are for atoms at rest. Vzz is the tensor's principal value of largest size. A coupling is the size of eQVzz/h, for the isotope's tabulated quadrupole moment Q (Stone, IAEA, INDC(NDS)-0833, 2021). A site's number counts its element's sites in the structure's order.", "The remaining notes are on the crystal's structure and ground state.", "The gap in r²SCAN is typically 20 to 30% too narrow, by our tests."], "caution": "The crystal's structure or ground state is in some doubt; see the notes after the results.", "structure": {"cell": {"a": 8.541, "c": 21.722}, "sites": [["Na", "6b", 0, 0, 0], ["Ti", "12c", 0, 0, 0.1441], ["P", "18e", 0.2877, 0, 0.25], ["O", "36f", 0.0187, 0.1952, 0.1923], ["O", "36f", 0.0269, 0.1914, 0.913]], "relaxed_in": "r²SCAN", "starting_structure": "a calculated one from the Materials Project"}, "values": {"sites": {"Na": {"Vzz_1e21_V_per_m2": -1.07, "asymmetry": 0.0, "Vzz_axis": "along c", "isotope": "23Na", "quadrupole_coupling_size_MHz": 2.69, "highest_NQR_line_MHz": 1.35}, "Ti": {"Vzz_1e21_V_per_m2": -0.006, "asymmetry": 0.0, "isotope": "49Ti", "quadrupole_coupling_size_MHz": 0.035, "highest_NQR_line_MHz": 0.008}, "P": {"Vzz_1e21_V_per_m2": 0.95, "asymmetry": 0.24}, "O1": {"Vzz_1e21_V_per_m2": 9.56, "asymmetry": 0.07, "isotope": "17O", "quadrupole_coupling_size_MHz": 5.92, "highest_NQR_line_MHz": 1.77}, "O2": {"Vzz_1e21_V_per_m2": 9.43, "asymmetry": 0.25, "isotope": "17O", "quadrupole_coupling_size_MHz": 5.84, "highest_NQR_line_MHz": 1.73}}}, "ground_state": {"method": "r²SCAN", "program": "dft", "energy_above_hull_meV_per_atom": 0, "magnetic_order": "none"}, "notes_on_the_results": {"notes": ["The remaining notes are on the crystal's structure and ground state.", "Learned potentials relaxed some other structures of this formula and put them higher, and DFT didn't calculate them, so one may still be lower."]}, "run_times": {"this_property": ["r²SCAN single point with electric field gradients (36 atoms, 108 k-points): 12 s on 16 vCPUs (AMD EPYC)."]}}